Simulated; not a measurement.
{"formula": "C16H17NO4SZn", "space_group": "P2_1", "property": "spin–orbit splittings at the band edges", "method": {"name": "r²SCAN with spin–orbit coupling", "program": "dft", "known_error": "In our tests on 11 semiconductors with no atom heavier than tellurium, r²SCAN's split-off energies were typically 5% under the measured ones (in Carrier and Wei, arXiv:cond-mat/0403409), while its gaps are usually too narrow, and its spin splittings have had only one test against measurement (Sakano et al., arXiv:1205.3005)."}, "notes": ["The bands, and so the gap, were made self-consistent with spin–orbit coupling, with no atom moved.", "Coordinates of k are in the reciprocal axes of the conventional cell.", "The remaining notes are on the crystal's structure and ground state.", "The gap in r²SCAN+rVV10 is typically 20 to 30% too narrow, by our tests."], "structure": {"cell": {"a": 9.503, "b": 7.559, "c": 11.45, "beta": 107.6}, "sites": [["N", "2a", 0.0227, -0.001, 0.281], ["H", "2a", -0.0189, 0.092, 0.9433], ["H", "2a", 0.0336, 0.5643, 0.8993], ["H", "2a", 0.0252, 0.1445, 0.7495], ["H", "2a", 0.1335, 0.7034, 0.7745], ["H", "2a", 0.1371, 0.4017, 0.4379], ["H", "2a", 0.1689, 0.3029, 0.3056], ["H", "2a", 0.2246, 0.3528, 0.6846], ["H", "2a", 0.2541, 0.0414, 0.7105], ["H", "2a", 0.2481, 0.515, 0.3623], ["H", "2a", 0.2641, 0.418, 0.8393], ["H", "2a", 0.3411, 0.5382, 0.7404], ["H", "2a", 0.4362, 0.8667, 0.8708], ["H", "2a", 0.3975, 0.1603, 0.2998], ["H", "2a", 0.4278, 0.6745, 0.5814], ["H", "2a", 0.4814, 0.6698, 0.2697], ["H", "2a", 0.5108, 0.7238, 0.0663], ["H", "2a", 0.4942, 0.3688, 0.3386], ["Zn", "2a", 0.168, 0.9346, 0.4403], ["C", "2a", 0.0479, 0.9971, 0.1757], ["C", "2a", 0.0824, 0.0414, 0.9314], ["C", "2a", 0.0849, 0.6615, 0.5833], ["C", "2a", 0.1069, 0.0728, 0.8204], ["C", "2a", 0.1096, 0.5896, 0.7124], ["C", "2a", 0.1712, 0.9209, 0.1479], ["C", "2a", 0.1861, 0.9488, 0.0268], ["C", "2a", 0.2156, 0.3845, 0.3865], ["C", "2a", 0.2364, 0.0147, 0.7978], ["C", "2a", 0.2437, 0.4669, 0.746], ["C", "2a", 0.2809, 0.8212, 0.2369], ["C", "2a", 0.3134, 0.8818, 0], ["C", "2a", 0.3367, 0.9182, 0.8866], ["C", "2a", 0.4006, 0.7469, 0.2014], ["C", "2a", 0.4166, 0.778, 0.0892], ["C", "2a", 0.4692, 0.2416, 0.3726], ["O", "2a", 0.0256, 0.1137, 0.5019], ["O", "2a", 0.1843, 0.7662, 0.5726], ["O", "2a", 0.279, 0.7931, 0.3474], ["O", "2a", 0.3368, 0.1028, 0.5235], ["S", "2a", 0.3786, 0.2846, 0.4855]], "relaxed_in": "r²SCAN+rVV10", "starting_structure": "a measured one from the Crystallography Open Database"}, "values": {"r²SCAN_gap_without_the_coupling_eV": 2.52, "r²SCAN_gap_with_the_coupling_eV": 2.52, "valence_top_at": "zone-boundary point k = (0.5, 0, 0)", "conduction_bottom_at": "Γ", "valence_spin_splitting_meV": 0, "valence_spin_splitting_coefficient_α_eV_Å": "under 0.05", "conduction_spin_splitting_meV": 0, "conduction_spin_splitting_coefficient_α_eV_Å": "under 0.05"}, "ground_state": {"method": "r²SCAN+rVV10", "program": "dft", "energy_above_hull_meV_per_atom": 194, "magnetic_order": "none"}, "notes_on_the_results": {"notes": ["Without the coupling, neither edge is a threefold level that lies clear of the other bands, so no split-off energy is given.", "Spins at the valence edge: the band's two branches lie within 1 meV of each other. Near the zone-boundary point k = (0.5, 0, 0) they have no splitting that is linear in k, or one with a coefficient under 0.05 eV Å.", "Spins at the conduction edge: the band's two branches lie within 1 meV of each other. Near Γ they have no splitting that is linear in k, or one with a coefficient under 0.05 eV Å.", "The remaining notes are on the crystal's structure and ground state.", "Its volume ends 6% smaller than in the measured structure from which it began. The calculation leaves out thermal and zero-point expansion."]}, "run_times": {"this_property": ["r²SCAN single point, 2 runs (80 atoms): 13 s (18 k-points) and 25 s (54 k-points) on 16 vCPUs (AMD EPYC).", "r²SCAN single point with band energies, 2 runs (80 atoms, 18 k-points): 16 s (bands at 10 k-points) and 45 s (bands at 60 k-points) on 16 vCPUs (AMD EPYC).", "r²SCAN+SOC single point with band energies (80 atoms, 18 k-points, with a search for the band edges over many further k-points): 4.2 min on 16 vCPUs (AMD EPYC).", "Together these used 94 vCPU-minutes."]}}